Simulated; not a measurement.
{"formula": "LaP5", "space_group": "P2_1/m", "property": "orbital make-up of the electronic states", "method": {"name": "r²SCAN, with Löwdin's projections of the states", "program": "our DFT code", "known_error": "In our tests on 61 crystals, our DFT code and VASP agreed within 0.05 eV on a centre and 1 point on a share nine times in ten, but another choice of orbitals often changes a share by 10 to 60% of itself, and typically moves a centre by 0.1 eV, or by 0.3 for an early metal's d and 0.7 for a metal's p."}, "notes": ["Our DFT code projects the states on free atoms' orbitals, made orthogonal by Löwdin's method, and our own script averages over energy, so counts and shares are approximate.", "A shell's centre is the mean energy of the middle 80% of its filled states, over all its element's atoms, and its marks are the means around their 10% and 90% points. Its count includes its share of the bonds, so a formally empty shell has one too.", "Energies are from the valence-band top, and states are counted down to −12 eV, or −17 for La 5d and P 3p. A shell may have gaps between its marks, so its centre is a mean and needn't be a level. Weight in a distant band can pull a mark far out, and the centre too.", "The shares of the highest filled and the lowest empty state are means over any states that are degenerate with them. Those within 0.3 eV can differ, since a flatter band nearby can outweigh that state.", "The rest of the states lies in shells that aren't named, such as most elements' outer s, or in no orbital, as between the atoms. Most metals' empty p shells aren't projected on, so their neighbours' counts and shares take in part of that weight.", "The d shell of La is wide enough to take in part of the neighbours' states, so its weight in the filled states can be too high.", "The f shell of La is empty in the free atom, so its count is mixed in from other states, and its weight in the filled states depends much on the projection.", "r²SCAN puts the empty f levels of La too low, so their share of the lowest empty states can be too high."], "caution": "The crystal's structure or ground state is in some doubt; see the notes after the results.", "structure": {"cell": {"a": 5.574, "b": 9.707, "c": 10.031, "beta": 104.21}, "sites": [["La", "2e", 0.1195, 0.25, 0.4739], ["La", "2e", 0.1462, 0.25, 0.9949], ["P", "2e", 0.5634, 0.25, 0.3442], ["P", "2e", 0.5879, 0.25, 0.8555], ["P", "4f", 0.0854, 0.5338, 0.8423], ["P", "4f", 0.1284, 0.5406, 0.3606], ["P", "4f", 0.4444, 0.5848, 0.8089], ["P", "4f", 0.4713, 0.5932, 0.3093]], "relaxed_in": "r²SCAN", "starting_structure": "a calculated one from the Materials Project"}, "values": {"filled_shells": {"La 5d": {"electrons_per_atom": 1.9, "centre_eV": -3.27, "lower_mark_eV": -9.5, "upper_mark_eV": -1.1}, "La 4f": {"electrons_per_atom": 0.2, "centre_eV": -1.98, "lower_mark_eV": -5.1, "upper_mark_eV": -0.6}, "P 3p": {"electrons_per_atom": 3.5, "centre_eV": -4.08, "lower_mark_eV": -9.8, "upper_mark_eV": -1.3}}, "shares_within_0.3_eV_of_the_valence_band_top_percent": {"P 3p": 83, "La 5d": 6, "La 4f": 4, "the rest": 6}, "shares_within_0.3_eV_of_the_conduction_band_bottom_percent": {"P 3p": 50, "La 5d": 24, "La 4f": 7, "the rest": 20}, "shares_of_the_highest_filled_state_percent": {"P 3p": 85, "La 4f": 7, "La 5d": 2, "the rest": 6}, "shares_of_the_lowest_empty_state_percent": {"P 3p": 56, "La 5d": 20, "La 4f": 4, "the rest": 19}}, "ground_state": {"method": "r²SCAN", "program": "our DFT code", "energy_above_hull_meV_per_atom": 0, "magnetic_order": "none"}, "notes_on_the_results": {"notes": ["The remaining notes are on the crystal's structure and ground state.", "In r²SCAN, a gap as narrow as this crystal's is often half the real one, or less."]}, "run_times": {"this_property": ["Our DFT code, r²SCAN single point with density of states (24 atoms, 54 k-points, 360-point k-mesh for the density of states): 63 s on 16 vCPUs (Intel Xeon)."]}}